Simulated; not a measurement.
{"formula": "K6Br5", "space_group": "C2/m", "property": "band gap", "method": {"name": "HSE06, without phonons or spin–orbit coupling", "program": "dft", "known_error": "We have no test on such magnets, and in our tests on 44 magnetic insulators of 3d metals HSE06 missed the measured gap by 0.7 eV on average."}, "notes": ["Whether the gap is direct is judged in the zone of the magnetic cell, which is twice as large as the crystal's primitive cell and folds its bands.", "The remaining notes are on the crystal's structure and ground state.", "r²SCAN+rVV10 can choose the wrong magnetic order, or give one to a crystal that really has none."], "structure": {"cell": {"a": 8.026, "b": 13.897, "c": 8.026, "beta": 109.5}, "sites": [["K", "4i", 0.2515, 0, 0.7501], ["K", "8j", 0.2514, 0.1658, 0.2514], ["Br", "2a", 0, 0, 0], ["Br", "4g", 0, 0.332, 0], ["Br", "4h", 0, 0.1664, 0.5]], "relaxed_in": "r²SCAN+rVV10", "starting_structure": "a calculated one from the Alexandria database"}, "values": {"band_gap_eV": 0.75, "gap_type": "indirect", "least_direct_gap_eV": 0.98}, "ground_state": {"method": "r²SCAN+rVV10", "program": "dft", "energy_above_hull_meV_per_atom": 36, "band_gap_eV": 0.64, "magnetic_order": "antiferromagnetic"}, "notes_on_the_results": {"notes": ["The remaining notes are on the crystal's structure and ground state.", "Each spin is spread over several atoms or lies between them. The spin density's absolute value adds up to 0.92 μB per formula unit, and the moments within atomic spheres, without their signs, to 0.10. The state that counts as parallel spins has a net moment of 1.00 μB per formula unit."]}, "run_times": {"this_property": ["HSE06 single point with band energies (22 atoms, 8 k-points, bands at 3 k-points, spin-polarised): 98 s on 32 vCPUs (Intel Xeon)."]}}